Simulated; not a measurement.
{"formula": "CdGa2Se4", "space_group": "I-4", "property": "electronic permittivity and Born charges", "method": {"name": "HSE06 perturbation theory, with the ions held, on the structure from r²SCAN+rVV10", "program": "dft", "known_error": "In our tests of HSE06 on 19 crystals without moments, the electronic permittivity was typically 2% from the measured one, and at worst 35% too low."}, "notes": ["The indices and the reflectance, at normal incidence, hold well below the gap and above the vibrations, and the polarisability is by Clausius and Mossotti's relation. A single permittivity is a mean over directions, and the single index and the reflectance follow from the mean electronic permittivity. The principal indices are listed lowest first, and the birefringence is their spread.", "Tensors have x along a and y in the plane of a and b, and a Born tensor is that of the atom at its site's listed position, with a row for each direction of the field. An element's sites are numbered in the structure's order.", "The structure's stability wasn't tested in HSE06.", "The remaining notes are on the crystal's structure and ground state.", "The gap in r²SCAN+rVV10 is typically 20 to 30% too narrow, by our tests."], "caution": "The crystal's structure or ground state is in some doubt; see the notes after the results.", "structure": {"cell": {"a": 5.764, "c": 10.745}, "sites": [["Cd", "2a", 0, 0, 0], ["Ga", "2b", 0, 0, 0.5], ["Ga", "2c", 0, 0.5, 0.25], ["Se", "8g", 0.2399, 0.2251, 0.3611]], "relaxed_in": "r²SCAN+rVV10", "starting_structure": "a measured one from the Crystallography Open Database"}, "values": {"electronic_permittivity": 6.36, "refractive_index": 2.52, "principal_refractive_indices": [2.519, 2.519, 2.525], "birefringence": 0.006, "reflectance_below_the_gap": 0.187, "electronic_polarisability_Å3_per_formula_unit": 27.3, "electronic_permittivity_tensor": [[6.35, 0, 0], [0, 6.35, 0], [0, 0, 6.37]], "born_charges_e": [{"site": "Cd", "mean": 2.25, "tensor": [[2.38, 0.32, 0], [-0.32, 2.38, 0], [0, 0, 2.0]]}, {"site": "Ga1", "mean": 2.66, "tensor": [[2.62, -0.61, 0], [0.61, 2.62, 0], [0, 0, 2.74]]}, {"site": "Ga2", "mean": 2.61, "tensor": [[2.48, 0.21, 0], [-0.21, 2.48, 0], [0, 0, 2.86]]}, {"site": "Se", "mean": -1.88, "tensor": [[-1.7, -0.36, -0.3], [-0.4, -2.04, 0.54], [-0.41, 0.52, -1.9]]}]}, "measured": ["Measured: electronic permittivity 6.7 (in the basal plane).", "Measured: electronic permittivity 6.2 (along c)."], "ground_state": {"method": "r²SCAN+rVV10", "program": "dft", "energy_above_hull_meV_per_atom": 0, "magnetic_order": "none"}, "notes_on_the_results": {"notes": ["The remaining notes are on the crystal's structure and ground state.", "Only estimates put some other structures of this formula higher, so one may still be lower. They rest partly on a stored DFT result in the DFT code's r²SCAN+D4, shifted by a fit to the scale of the DFT code's r²SCAN+rVV10, and partly on a structure that a learned potential relaxed, and DFT didn't."]}, "run_times": {"this_property": ["HSE06 single point (7 atoms, 3×3×3 k-mesh): 11 s on 16 vCPUs (AMD EPYC).", "HSE06 DFPT permittivity and Born charges with their ground state (7 atoms, 3×3×3 k-mesh, 4×4×4 k-mesh for the field's response in a reduced basis, 10×10×10 k-mesh for the sum of the electric susceptibility, 2×2×2 k-mesh for the exact exchange in that response): 8.1 min on 32 vCPUs (Intel Xeon).", "Together these used 4.4 vCPU-hours."]}}